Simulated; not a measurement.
{"kind": "a ferroelectric domain wall in a random alloy", "material": "Ga₀.₈₃₃La₀.₁₆₇N", "phase": "wurtzite (P6₃mc), whose non-polar parent has flat hexagonal layers. That phase is assumed, and needn't be the stable one, nor switch in practice", "condition": "on its own relaxed lattice", "wall": "180° wall on (10-10), the zigzag inversion boundary IDB*", "method": "Plane-wave PAW DFT at 0 K, with no applied field and no zero-point energy, in our DFT code, whose builds are named with the runs below. The main method is r²SCAN+rVV10, on whose forces the structures were relaxed. The periodic cell has 216 sites and two walls, and is 26 Å long. It holds one random arrangement (number 1), with the guests spread evenly over the planes, and its lattice is the single domain's, relaxed in the host's shape. The wall's energy is the mean of four walls, from two cells in which the domains have changed places, so that the alloy's local preference for either domain cancels. One wall was then put at four places, 2.9 Å apart, which climbing elastic bands join, with the wall held flat, so that all the rows of atoms in one plane reverse together. A wall that moves row by row meets lower barriers. The learned potential PET-MAD proposed starts and steps. It relaxed 6 shaken copies of each single domain, 11 of each place of the wall and several starting paths for each band, and DFT tried the lowest. A copy of a single domain in which a row had reversed wasn't counted, though in a rich alloy one can be lower. The values in r²SCAN, PBEsol, LDA and HSE06 are single points on the main method's structures, stretched as each one's lattice of the pure host is, which tend to agree better than separate relaxations would. In a rich alloy the pure host's stretch leaves the other methods under stress. Our DFT code's energies are on a shifted 2×2×1 k-mesh, at a cutoff of 540 eV (510 in HSE06). Its search for lower electronic states was on for each of those points, which were closed shells, without spin.", "numerical_checks": "One arrangement in a small cell is only a sample. Along one series of AlScN the wall's energy strayed from a smooth trend by up to about 20%. Barriers hold only for the cell that is named, since in AlN eight lone defects' effects on one changed by 100% of their mean size, on average, in a cell of twice the area.", "series": ["The 180° wall on (10-10), the zigzag inversion boundary IDB*, in GaN alloyed with La, in arrangement 1, changing the share of its Ga that is replaced", "The 180° wall on (10-10), the zigzag inversion boundary IDB*, in GaN with about 17% of its Ga replaced, in arrangement 1, changing the guests"], "lab_check": "No measured barrier or binding energy was found, nor any directly measured wall energy, so those are unchecked. The main method met five of six marks on walls' structure and gap, which were set beforehand. At GaN's (10-10) wall one domain's Ga layers lie 7.5 pm along c from the other's N layers, against a measured 8 ± 1 (7% less), and the wall expands by 4.7 pm, against 0 ± 4, which is the miss (1.7% of the planes' spacing; Labat et al., doi:10.1021/acsnano.5b03857). That plane is lower than (11-20), as is seen. The gap there is unchanged within 0.4%, where luminescence suggests a fall of 0.55% (arXiv:1607.04036). That met its mark only barely, so small changes of a gap shouldn't be trusted. In GaN with 31% Sc, the steps between facing columns are 2% larger for the metals, and 15% smaller for N, than those imaged in a film that its authors modelled at that share (arXiv:2312.08645).", "doubts": ["Some of these results are doubtful; see the notes after them."], "wall_energy_mJ_per_m2": {"r²SCAN+rVV10": 224, "r²SCAN": 209, "PBEsol": 198, "LDA": 218, "HSE06": 197}, "mean_barrier_of_the_three_steps_in_both_directions_mJ_per_m2": {"r²SCAN+rVV10": 487, "r²SCAN": 481, "PBEsol": 452, "LDA": 483, "HSE06": 483}, "agreement": "The methods agree on the sign of the wall's energy, and span 12% of the largest value. The methods agree on the sign of the mean barrier to one step of the wall, and span 7% of the largest value.", "frame": "The wall lies in the xy plane, with the domain A above it and B below, and a step moves it upwards, so that B grows. From the non-polar parent, A's cations are shifted against its anions towards +x, and B's towards −x, and at a 90° wall both towards +z as well. A row is a line of atoms along x.", "steps": [{"band": 1, "cations_in_the_rows_that_reverse": {"Ga": 10, "La": 2}, "barrier_upwards_and_downwards_eV": {"r²SCAN+rVV10": [3.001, 2.923], "r²SCAN": [2.973, 2.933], "PBEsol": [2.793, 2.749], "LDA": [2.929, 2.843], "HSE06": [2.962, 2.974]}}, {"band": 2, "cations_in_the_rows_that_reverse": {"Ga": 10, "La": 2}, "barrier_upwards_and_downwards_eV": {"r²SCAN+rVV10": [3.248, 3.619], "r²SCAN": [3.232, 3.579], "PBEsol": [3.047, 3.353], "LDA": [3.193, 3.533], "HSE06": [3.263, 3.592]}}, {"band": 3, "cations_in_the_rows_that_reverse": {"Ga": 10, "La": 2}, "barrier_upwards_and_downwards_eV": {"r²SCAN+rVV10": [3.271, 3.311], "r²SCAN": [3.241, 3.241], "PBEsol": [3.038, 3.046], "LDA": [3.185, 3.248], "HSE06": [3.279, 3.186]}}], "in_r²SCAN+rVV10": {"lattice_Å": {"a": 3.313, "c": 5.339}, "shift_between_the_domains_as_a_share_of_the_pure_host's": 1.008, "wall's_area_in_the_cell_Å2": 106.1, "pure_host's_wall_energy_mJ_per_m2": 343, "bonds_and_charges": {"about": "An ion's neighbours are the counter-ions within 1.27 times the mean of its three shortest bonds.", "in_a_single_domain": {"Ga": {"ions_by_number_of_neighbours": {"4": 90}, "shortest_mean_longest_bond_Å": [1.866, 1.972, 2.155], "least_and_most_Bader_charge": [1.56, 1.66]}, "N": {"least_and_most_Bader_charge": [-1.72, -1.61]}, "La": {"ions_by_number_of_neighbours": {"4": 12, "5": 6}, "shortest_mean_longest_bond_Å": [2.244, 2.383, 2.963], "least_and_most_Bader_charge": [1.79, 1.91]}}, "within_2.9_Å_of_the_walls": {"Ga": {"ions_by_number_of_neighbours": {"4": 40}, "shortest_mean_longest_bond_Å": [1.862, 1.965, 2.081], "least_and_most_Bader_charge": [1.57, 1.67]}, "N": {"least_and_most_Bader_charge": [-1.71, -1.62]}, "La": {"ions_by_number_of_neighbours": {"4": 4, "5": 4}, "shortest_mean_longest_bond_Å": [2.263, 2.39, 2.79], "least_and_most_Bader_charge": [1.81, 1.91]}}}}, "gap_on_the_k-mesh,_which_misses_Γ,_in_a_single_domain_and_with_the_walls_eV": {"r²SCAN+rVV10": [2.24, 2.23], "HSE06": [3.08, 3.07]}, "structure_in_r²SCAN+rVV10": {"about": "The atoms within 2.9 Å of the plane where the domains were joined, in Å.", "cell": [[10.678, 0.0, 0.0], [0.0, 9.939, 0.0], [0.13, 1.636, 25.886]], "atoms": ["Ga -0.415 6.449 -1.965", "N 3.021 6.591 -1.724", "Ga -0.364 0.063 -1.980", "N 2.537 -0.073 -1.857", "Ga -0.381 3.360 -1.918", "N 2.972 3.362 -1.903", "Ga 4.994 6.540 -1.763", "N 8.332 6.270 -2.028", "La 4.923 0.001 -1.851", "N 8.335 0.192 -1.979", "Ga 4.955 3.350 -1.918", "N 8.348 3.334 -1.954", "Ga 2.134 8.169 -1.032", "N 0.067 8.211 -1.029", "Ga 2.141 1.732 -1.133", "N 0.164 1.692 -1.062", "Ga 2.389 4.948 -0.919", "N 0.368 4.941 -0.981", "La 8.075 8.216 -0.763", "N 5.681 8.029 -0.755", "Ga 7.727 1.764 -1.053", "N 5.757 1.919 -0.898", "Ga 7.520 4.811 -1.083", "N 5.528 4.907 -0.976", "Ga 0.360 8.224 1.017", "N 2.294 8.069 0.842", "Ga 0.284 1.732 0.928", "N 2.228 1.923 0.749", "Ga 0.487 4.946 1.022", "N 2.464 4.942 1.065", "Ga 5.765 8.223 1.181", "N 7.691 8.370 1.577", "Ga 5.841 1.703 1.021", "N 7.851 1.596 0.906", "Ga 5.596 4.835 0.984", "N 7.524 4.578 0.806", "La 2.887 9.999 1.955", "N -0.194 9.950 1.947", "Ga 3.025 3.264 1.834", "N -0.349 3.353 1.870", "Ga 3.064 6.625 1.845", "N -0.013 6.587 1.939", "Ga 8.409 10.066 1.993", "N 5.218 9.986 1.846", "Ga 8.371 3.193 1.807", "N 5.005 3.229 1.956", "La 8.363 6.260 2.094", "N 5.076 6.534 1.984"]}, "notes_on_the_results": {"doubts": ["r²SCAN+rVV10 in VASP gives no values. Its electrons didn't converge."]}, "run_times": ["r²SCAN+rVV10 relaxation of the unit cell in our DFT code, with starts or steps proposed by the learned potential PET-MAD, and its Berry phases (4 atoms): 25 s on 8 vCPUs (AMD EPYC).", "r²SCAN+rVV10 relaxations and elastic bands of a clean wall in our DFT code, with starts or steps proposed by the learned potential PET-MAD (36 atoms): 317 s on 8 vCPUs (AMD EPYC).", "r²SCAN+rVV10 single points in our DFT code, with a search for lower electronic states (36 atoms): 57 s on 8 vCPUs (AMD EPYC).", "r²SCAN+rVV10 relaxations of the alloy's two single domains, in our DFT code, with starts or steps proposed by the learned potential PET-MAD (216 atoms): 530 s on 16 vCPUs (AMD EPYC).", "r²SCAN+rVV10 relaxations of the alloy with the wall at one place, in our DFT code, with starts or steps proposed by the learned potential PET-MAD, 5 runs (216 atoms): 184 to 251 s each on 16 vCPUs (AMD EPYC).", "r²SCAN+rVV10 elastic bands of one step of the wall, in our DFT code, with starts or steps proposed by the learned potential PET-MAD, 3 runs (216 atoms): 2,538 to 4,912 s each on 16 vCPUs (AMD EPYC, AMD EPYC 9755, Intel Xeon 6975P-C).", "r²SCAN+rVV10 single points in our DFT code, with a search for lower electronic states (216 atoms): 2,565 s on 16 vCPUs (Intel Xeon).", "r²SCAN relaxation of the unit cell in our DFT code, with starts or steps proposed by the learned potential PET-MAD, and its Berry phases (4 atoms): 25 s on 8 vCPUs (AMD EPYC).", "r²SCAN single points in our DFT code, with a search for lower electronic states (216 atoms): 829 s on 16 vCPUs (Intel Xeon).", "PBEsol relaxation of the unit cell in our DFT code, with starts or steps proposed by the learned potential PET-MAD, and its Berry phases (4 atoms): 22 s on 8 vCPUs (AMD EPYC).", "PBEsol single points in our DFT code, with a search for lower electronic states (216 atoms): 622 s on 16 vCPUs (Intel Xeon).", "LDA relaxation of the unit cell in our DFT code, with starts or steps proposed by the learned potential PET-MAD, and its Berry phases (4 atoms): 28 s on 8 vCPUs (AMD EPYC).", "LDA single points in our DFT code, with a search for lower electronic states (216 atoms): 916 s on 16 vCPUs (Intel Xeon).", "HSE06 relaxation of the unit cell in our DFT code, with starts or steps proposed by the learned potential PET-MAD (4 atoms): 28 s on 8 vCPUs (AMD EPYC).", "HSE06 single points in our DFT code, with a search for lower electronic states (216 atoms): 272 s on one H100."]}